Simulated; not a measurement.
{"formula": "Zn(NO3)2·2H2O", "space_group": "P2_1/c", "property": "band gap", "method": {"name": "HSE06, without phonons or spin–orbit coupling, but for the values that name the coupling", "program": "dft", "known_error": "In our tests on crystals other than halides to which it gave 4 to 6 eV, HSE06 missed 14 measured band gaps by 0.4 eV on average, nearly always too narrow, and 28 edges of absorption by as much, either way."}, "notes": ["The nitrate ion also absorbs light near 4.1 eV, by an excitation within the ion, which a band gap leaves out (in water at 303 nm: Holliman et al., 2017, Sci. Rep. 7, 11105).", "Coordinates of k are in the reciprocal axes of the conventional cell."], "values": {"band_gap_eV": 5.42, "gap_type": "indirect, but nearly direct", "valence_top_at": "Γ", "conduction_bottom_at": "zone-boundary point k = (0, 0.5, 0.5)", "least_direct_gap_eV": 5.45, "least_direct_gap_at": "Γ", "band_gap_with_spin_orbit_eV": 5.41}, "structure": {"cell": {"a": 5.575, "b": 5.9, "c": 8.422, "beta": 90.69}, "sites": [["Zn", "2a", 0, 0, 0], ["N", "4e", 0.2541, 0.148, 0.3021], ["H", "4e", 0.2054, 0.6665, 0.1079], ["H", "4e", 0.4119, 0.7197, 0.5165], ["O", "4e", 0.0485, 0.111, 0.2423], ["O", "4e", 0.2406, 0.7551, 0.5092], ["O", "4e", 0.266, 0.2365, 0.93], ["O", "4e", 0.4366, 0.0765, 0.2416]], "relaxed_in": "r²SCAN+rVV10", "starting_structure": "a calculated one from the Alexandria database"}, "ground_state": {"method": "r²SCAN+rVV10", "program": "dft", "energy_above_hull_meV_per_atom": 0, "band_gap_eV": 3.86, "magnetic_order": "none"}, "notes_on_the_results": {"notes": ["The gap with spin–orbit coupling is HSE06's, less the 0.01 eV that the coupling takes from the gap in r²SCAN on this structure."]}, "run_times": {"this_property": ["HSE06 single point with band energies (30 atoms, 24 k-points, bands at 5 k-points): 32 s on 16 vCPUs (Intel Xeon).", "r²SCAN single point (30 atoms, 36 k-points): 18 s on 4 vCPUs (Intel Xeon).", "r²SCAN single point (30 atoms, 150 k-points): 11 s on 16 vCPUs (Intel Xeon).", "r²SCAN single point with band energies, 2 runs (30 atoms, 36 k-points): 11 s (bands at 19 k-points) and 21 s (bands at 97 k-points) on 16 vCPUs (Intel Xeon).", "r²SCAN+SOC single point with band energies (30 atoms, 36 k-points, with a search for the band edges over many further k-points): 10 s on 16 vCPUs (AMD EPYC).", "Together these used 24 vCPU-minutes.", "Of these, the runs added for a study of the band edges with spin–orbit coupling (methods run: r²SCAN, r²SCAN+SOC) used 15 vCPU-minutes.", "A calculation may also rest on runs that weren't added for it."]}}